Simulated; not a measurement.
{"capacitor": "A film of tetragonal (P4mm) BaTiO₃ (001), 17 cation planes thick, ending in TiO₂, at the polar bulk's lattice, between SrO-ended SrRuO₃(001) electrodes, with Al in place of all the outermost cations at the top face", "model": "It's a periodic stack at 0 K, which starts as one domain with abrupt, coherent interfaces, though the search may move their outermost anions. One slab of the electrode joins the film's top to the next image's bottom, which shorts the capacitor. The cell's area is 15.7 Å², each plane has 1 of the film's cations, and the electrodes are strained onto it. All but three planes at each face of the film move sideways as one, so in its middle the octahedra can't tilt, nor the film polarise in its plane. Each electrode is centred on the fourfold axis of a simple perovskite's cell, and the stack is held to whatever symmetry it has.", "method": "Plane-wave PAW DFT in VASP 6.6.1 at 520 eV, with 6 irreducible k-points, Gaussian smearing of 0.15 eV and no spin. For each face the learned potential PET-MAD proposed structures, from the registries that keep a simple perovskite's fourfold axis, at one orientation of the electrode. The whole stack's atoms and its third cell vector were then relaxed in r²SCAN+rVV10, with PET-MAD proposing the steps. Every other method is a single point on that structure. A barrier is the distance from the Fermi level to the film's band edge, extrapolated to its outermost cations along the straight line of the electrostatic potential at its middle's atoms, whose slope is the field. In a polar (001) fluorite that line is fitted with a tail from each face, which falls to 31% a plane, so its field is the one that the middle would have without the faces' distortions. r²SCAN+rVV10's edges are those of a crystal that repeats the film's middle, on a Γ-centred mesh and without spin–orbit coupling. Each other method's edges are those, moved by its difference from r²SCAN+rVV10 in the bulk. r²SCAN+rVV10, PBEsol, LDA and RPBE, whose gaps are too small, are each self-consistent in the whole stack, as is TASK, whose gap is wider. The values with HSE06's edges keep r²SCAN+rVV10's potential and Fermi level in the stack. The polarisation is the Berry phase of the crystal that repeats the middle, and the displacement field adds the electrons' response to the film's field, by PBEsol's optical permittivity. A layer's offset is null where it lacks a fifth or more of the bulk's anions. A contact is a pair within 1.2 times the sum of its covalent radii, and isn't a bond where anions lie between two metals.", "known_errors": "These ideal interfaces miss our marks against measured ones, which are rough, oxidised and full of defects. Our 52 barriers with HSE06's edges are a mean of 0.6 eV (28%) off, counting three that we couldn't calculate as wholly wrong, and their changes between electrodes 0.47 eV (94%), with 71% of signs right. In GaN the Fermi level always came out too near the valence band, by up to 1.2 eV. In our own tests, HSE06 in the whole stack differed from its edges alone by a mean of 0.15 eV, and by up to 0.7 (25%). An electrode twice as thick moved two stacks' barriers by up to 0.07 eV (3%), and Quantum ESPRESSO matched VASP's PBEsol barriers to a mean of 0.01 eV (under 1%). The barriers' changes on switching also miss our mark. Eight are a mean of 0.7 eV (130%) from measured ones, which is worse than guessing no change. SrRuO₃'s screening length on BaTiO₃ is 2.1 and 3.4 times two measured ones. An electrode twice as thick moved two stacks' changes by 0.05 eV (14 and 10%). These energies have no measured values to be checked against. Faces of nearly the same energy can have very different barriers, and the search can miss a lower one. Between HfO₂, Hf₀.₅Zr₀.₅O₂ and ZrO₂ on one electrode, beyond the usual shift between those films, 30% of the barriers differed by over 0.25 eV (14% of their mean), and the worst by 2.5 eV, which can reverse the change on switching. So such a difference may come from the face that was found, and not from the film or electrode.", "numerical_checks": {"polarised_upwards": "The relaxation took 7 DFT points, and left a largest force of 0.033 eV/Å. A single point with spin ended with moments of up to 1.67 µB, on Ru, and an energy 1.054 eV a cell lower. A finer k-mesh moves PBEsol's barriers by up to 0.006 eV (0.3% of its gap), and the voltage across the film from -0.020 to -0.017 V. Spin moves r²SCAN+rVV10's barriers by up to 0.206 eV (9.3% of its gap), and the voltage across the film from 0.039 to 0.399 V (by 918%).", "polarised_downwards": "The relaxation took 9 DFT points, and left a largest force of 0.026 eV/Å. A single point with spin ended with moments of up to 1.67 µB, on Ru, and an energy 1.053 eV a cell lower. A finer k-mesh moves PBEsol's barriers by up to 0.005 eV (0.3% of its gap), and the voltage across the film from -0.053 to -0.050 V (by 6%). Spin moves r²SCAN+rVV10's barriers by up to 0.202 eV (9.1% of its gap), and the voltage across the film from 0.003 to 0.357 V."}, "doubts": ["Some of these results are doubtful; see the notes after them."], "the_film's_bulk": {"lattice": "stress-free", "atoms_in_its_cell": 5, "that_cell's_r²SCAN+rVV10_edges_A": [3.965, 3.965, 4.061], "angles_deg": [90.0, 90.0, 90.0], "gaps_eV": {"r²SCAN+rVV10": 2.23, "PBEsol": 1.83, "LDA": 1.78, "RPBE": 1.91, "TASK": 2.62, "HSE06": 3.33}, "the_polar_phase's_r²SCAN+rVV10_polarisation_across_the_film_uC_per_cm2": 34.4, "its_PBEsol_optical_permittivity": 5.65}, "the_electrodes": {"crystal": "cubic perovskite SrRuO₃", "face": "SrO-ended SrRuO₃(001)", "r²SCAN+rVV10_bulk_a_b_c_A": [3.919, 3.919, 3.919], "principal_strains_to_fit_the_film_percent": [1.2, 1.2], "atomic_planes": 7, "atoms_in_its_first_plane": {"Sr": 1, "O": 1}}, "what_the_change_does": {"about": "These are against the same capacitor with no change. The changed face was searched afresh, so they include any change in its reconstruction or registry, which can outweigh a small change's own effect.", "without_the_change": "It stays polar, with 62% of the bulk's polarisation across its middle.", "polarised_upwards": {"outcome": "It stays polar, with 100% of the bulk's polarisation across its middle.", "shift_of_the_top's_electron_barrier_eV": {"r²SCAN+rVV10": 0.95, "PBEsol": 0.78, "LDA": 0.77, "RPBE": 0.81, "TASK": 1.14, "the_methods_agree_in_sign": "yes"}}, "polarised_downwards": {"outcome": "Its polarisation reversed.", "shift_of_the_top's_electron_barrier_eV": {"r²SCAN+rVV10": 0.25, "PBEsol": 0.16, "LDA": 0.14, "RPBE": 0.16, "TASK": 0.35, "the_methods_agree_in_sign": "yes"}}}, "polarised_upwards": {"outcome": "It stays polar, with 100% of the bulk's polarisation across its middle.", "between_the_outermost_cation_planes_A": 32.24, "barriers_at_the_bottom_and_top_eV": {"HSE06's edges on r²SCAN+rVV10's line-up": {"for_electrons": [1.69, 1.73], "for_holes": [1.64, 1.6]}, "r²SCAN+rVV10": {"for_electrons": [1.3, 1.34], "for_holes": [0.92, 0.89]}, "PBEsol": {"for_electrons": [0.99, 0.97], "for_holes": [0.84, 0.86]}, "LDA": {"for_electrons": [0.94, 0.91], "for_holes": [0.84, 0.87]}, "RPBE": {"for_electrons": [1.07, 1.04], "for_holes": [0.84, 0.87]}, "TASK": {"for_electrons": [1.57, 1.66], "for_holes": [1.05, 0.96]}, "PBEsol_on_a_finer_k-mesh": {"for_electrons": [0.99, 0.97], "for_holes": [0.84, 0.85]}, "r²SCAN+rVV10_with_spin": {"for_electrons": [1.15, 1.55], "for_holes": [1.08, 0.68]}}, "upward_field_in_the_film_MV_per_cm": {"r²SCAN+rVV10": 0.1, "PBEsol": -0.1, "LDA": -0.1, "RPBE": -0.1, "TASK": 0.3}, "r²SCAN+rVV10_in_the_middle": {"upward_polarisation_of_its_structure_at_no_field_uC_per_cm2": 34.2, "upward_displacement_field_uC_per_cm2": 34.3, "strain_across_the_film_percent": 0.0}, "r²SCAN+rVV10_cation_planes_from_the_bottom": {"height_A": [0.0, 1.99, 4.07, 6.04, 8.14, 10.1, 12.2, 14.16, 16.26, 18.22, 20.32, 22.28, 24.38, 26.34, 28.43, 30.39, 32.24], "cations'_offset_above_their_layer's_anions_A": [0.14, 0.13, 0.14, 0.13, 0.14, 0.13, 0.14, 0.12, 0.14, 0.12, 0.14, 0.12, 0.14, 0.12, 0.15, 0.11, -0.07], "that_offset_in_the_bulk_A": [0.14, 0.13, 0.14, 0.13, 0.14, 0.13, 0.14, 0.13, 0.14, 0.13, 0.14, 0.13, 0.14, 0.13, 0.14, 0.13, 0.14], "states_at_the_Fermi_level_per_eV_and_cation": [0.027, 0.0012, 0.00064, 2.1e-05, 1.9e-05, 5.3e-07, 8e-07, 1.8e-08, 8.3e-07, 4.4e-08, 9e-06, 1.3e-06, 0.00013, 5.7e-05, 0.003, 0.0032, 0.0021], "cations'_mean_Bader_charge_e": [2.3, 1.56, 2.29, 1.56, 2.29, 1.56, 2.29, 1.56, 2.29, 1.56, 2.29, 1.56, 2.29, 1.56, 2.29, 1.55, 2.52]}, "r²SCAN+rVV10_interfaces": {"bottom": {"outermost_cations_to_the_electrode's_first_plane_A": 1.98, "that_plane's_buckling_A": 0.11, "outermost_non-metals'_heights_beyond_those_cations_A": {"O": [0.14, 0.14]}, "contacts_from_the_film_to_the_electrode": [{"pair": "Ti–O", "per_nm2": 6.4, "shortest_and_mean_A": [2.04, 2.04]}, {"pair": "O–Sr", "per_nm2": 25.4, "shortest_and_mean_A": [2.66, 2.66]}, {"pair": "Ti–Sr", "per_nm2": 25.4, "shortest_and_mean_A": [3.4, 3.4]}, {"pair": "Ba–Sr", "per_nm2": 6.4, "shortest_and_mean_A": [3.91, 3.91]}], "Bader_charge_of_the_electrode's_nearer_half_e_per_nm2": 2.15, "outermost_non-metals'_mean_Bader_charges_e": {"O": -1.31}, "search": "Of 2 structures relaxed on PET-MAD, no other was distinct and low enough to try in DFT."}, "top": {"outermost_cations_to_the_electrode's_first_plane_A": 1.82, "that_plane's_buckling_A": 0.2, "outermost_non-metals'_heights_beyond_those_cations_A": {"O": [0.07, 0.07]}, "contacts_from_the_film_to_the_electrode": [{"pair": "Al–O", "per_nm2": 6.4, "shortest_and_mean_A": [1.92, 1.92]}, {"pair": "O–Sr", "per_nm2": 25.4, "shortest_and_mean_A": [2.58, 2.58]}, {"pair": "Al–Sr", "per_nm2": 25.4, "shortest_and_mean_A": [3.29, 3.29]}, {"pair": "Ba–Sr", "per_nm2": 6.4, "shortest_and_mean_A": [3.57, 3.57]}], "Bader_charge_of_the_electrode's_nearer_half_e_per_nm2": 2.42, "outermost_non-metals'_mean_Bader_charges_e": {"O": -1.56}, "search": "Of 2 structures relaxed on PET-MAD, no other was distinct and low enough to try in DFT."}}, "r²SCAN+rVV10_structure": {"formula": "Ti8O36Ba8Al1Sr4Ru3", "cell_A": [[3.965, 0.0, 0.0], [0.0, 3.965, 0.0], [0.0, 0.0, 47.732]], "atoms_x_y_z_A": "O 1.98 1.98 -5.92; Sr 3.97 3.97 -5.89; O 3.97 1.98 -3.99; O 1.98 3.97 -3.99; Ru 1.98 1.98 -3.94; O 1.98 1.98 -2.04; Sr 3.97 3.97 -1.92; O 1.98 3.97 -0.14; O 3.97 1.98 -0.14; Ti 1.98 1.98 0.00; O 1.98 1.98 1.85; Ba 3.97 3.97 1.99; O 1.98 3.97 3.93; O 3.97 1.98 3.93; Ti 1.98 1.98 4.07; O 1.98 1.98 5.91; Ba 3.97 3.97 6.04; O 1.98 3.97 8.00; O 3.97 1.98 8.00; Ti 1.98 1.98 8.14; O 1.98 1.98 9.97; Ba 3.97 3.97 10.10; O 1.98 3.97 12.06; O 3.97 1.98 12.06; Ti 1.98 1.98 12.20; O 1.98 1.98 14.04; Ba 3.97 3.97 14.16; O 1.98 3.97 16.12; O 3.97 1.98 16.12; Ti 1.98 1.98 16.26; O 1.98 1.98 18.10; Ba 3.97 3.97 18.22; O 1.98 3.97 20.18; O 3.97 1.98 20.18; Ti 1.98 1.98 20.32; O 1.98 1.98 22.16; Ba 3.97 3.97 22.28; O 1.98 3.97 24.24; O 3.97 1.98 24.24; Ti 1.98 1.98 24.38; O 1.98 1.98 26.21; Ba 3.97 3.97 26.34; O 1.98 3.97 28.28; O 3.97 1.98 28.28; Ti 1.98 1.98 28.43; O 1.98 1.98 30.28; Ba 3.97 3.97 30.39; Al 1.98 1.98 32.24; O 1.98 3.97 32.30; O 3.97 1.98 32.30; Sr 3.97 3.97 33.95; O 1.98 1.98 34.15; Ru 1.98 1.98 36.03; O 3.97 1.98 36.11; O 1.98 3.97 36.11; Sr 3.97 3.97 37.94; O 1.98 1.98 37.99; Ru 1.98 1.98 39.90; O 3.97 1.98 39.90; O 1.98 3.97 39.90"}}, "polarised_downwards": {"outcome": "Its polarisation reversed.", "between_the_outermost_cation_planes_A": 32.27, "barriers_at_the_bottom_and_top_eV": {"HSE06's edges on r²SCAN+rVV10's line-up": {"for_electrons": [1.74, 1.74], "for_holes": [1.59, 1.59]}, "r²SCAN+rVV10": {"for_electrons": [1.35, 1.35], "for_holes": [0.88, 0.87]}, "PBEsol": {"for_electrons": [1.03, 0.98], "for_holes": [0.79, 0.85]}, "LDA": {"for_electrons": [0.98, 0.92], "for_holes": [0.79, 0.86]}, "RPBE": {"for_electrons": [1.11, 1.05], "for_holes": [0.8, 0.86]}, "TASK": {"for_electrons": [1.62, 1.67], "for_holes": [1.0, 0.96]}, "PBEsol_on_a_finer_k-mesh": {"for_electrons": [1.03, 0.98], "for_holes": [0.79, 0.84]}, "r²SCAN+rVV10_with_spin": {"for_electrons": [1.2, 1.55], "for_holes": [1.03, 0.67]}}, "upward_field_in_the_film_MV_per_cm": {"r²SCAN+rVV10": 0.0, "PBEsol": -0.2, "LDA": -0.2, "RPBE": -0.2, "TASK": 0.1}, "r²SCAN+rVV10_in_the_middle": {"upward_polarisation_of_its_structure_at_no_field_uC_per_cm2": 34.8, "upward_displacement_field_uC_per_cm2": 34.8, "strain_across_the_film_percent": 0.1}, "r²SCAN+rVV10_cation_planes_from_the_bottom": {"height_A": [0.0, 1.99, 4.07, 6.04, 8.14, 10.1, 12.2, 14.17, 16.27, 18.23, 20.34, 22.3, 24.4, 26.36, 28.46, 30.42, 32.27], "cations'_offset_above_their_layer's_anions_A": [0.14, 0.14, 0.14, 0.13, 0.14, 0.13, 0.14, 0.13, 0.14, 0.13, 0.14, 0.13, 0.14, 0.13, 0.15, 0.11, -0.06], "that_offset_in_the_bulk_A": [-0.14, -0.13, -0.14, -0.13, -0.14, -0.13, -0.14, -0.13, -0.14, -0.13, -0.14, -0.13, -0.14, -0.13, -0.14, -0.13, -0.14], "states_at_the_Fermi_level_per_eV_and_cation": [0.027, 0.0012, 0.00063, 2.1e-05, 1.8e-05, 5.3e-07, 7.4e-07, 1.7e-08, 7.6e-07, 4.1e-08, 8.4e-06, 1.3e-06, 0.00013, 5.6e-05, 0.0029, 0.0032, 0.002], "cations'_mean_Bader_charge_e": [2.3, 1.56, 2.29, 1.56, 2.29, 1.56, 2.29, 1.56, 2.29, 1.56, 2.29, 1.56, 2.29, 1.56, 2.29, 1.55, 2.52]}, "r²SCAN+rVV10_interfaces": {"bottom": {"outermost_cations_to_the_electrode's_first_plane_A": 1.98, "that_plane's_buckling_A": 0.11, "outermost_non-metals'_heights_beyond_those_cations_A": {"O": [0.14, 0.14]}, "contacts_from_the_film_to_the_electrode": [{"pair": "Ti–O", "per_nm2": 6.4, "shortest_and_mean_A": [2.03, 2.03]}, {"pair": "O–Sr", "per_nm2": 25.4, "shortest_and_mean_A": [2.66, 2.66]}, {"pair": "Ti–Sr", "per_nm2": 25.4, "shortest_and_mean_A": [3.4, 3.4]}, {"pair": "Ba–Sr", "per_nm2": 6.4, "shortest_and_mean_A": [3.91, 3.91]}], "Bader_charge_of_the_electrode's_nearer_half_e_per_nm2": 2.18, "outermost_non-metals'_mean_Bader_charges_e": {"O": -1.31}, "search": "Of 2 structures relaxed on PET-MAD, no other was distinct and low enough to try in DFT."}, "top": {"outermost_cations_to_the_electrode's_first_plane_A": 1.82, "that_plane's_buckling_A": 0.2, "outermost_non-metals'_heights_beyond_those_cations_A": {"O": [0.06, 0.06]}, "contacts_from_the_film_to_the_electrode": [{"pair": "Al–O", "per_nm2": 6.4, "shortest_and_mean_A": [1.91, 1.91]}, {"pair": "O–Sr", "per_nm2": 25.4, "shortest_and_mean_A": [2.58, 2.58]}, {"pair": "Al–Sr", "per_nm2": 25.4, "shortest_and_mean_A": [3.29, 3.29]}, {"pair": "Ba–Sr", "per_nm2": 6.4, "shortest_and_mean_A": [3.57, 3.57]}], "Bader_charge_of_the_electrode's_nearer_half_e_per_nm2": 2.39, "outermost_non-metals'_mean_Bader_charges_e": {"O": -1.56}, "search": "Of 2 structures relaxed on PET-MAD, no other was distinct and low enough to try in DFT."}}, "r²SCAN+rVV10_structure": {"formula": "Al1O36Ba8Ti8Sr4Ru3", "cell_A": [[3.965, 0.0, 0.0], [0.0, 3.965, 0.0], [0.0, 0.0, 47.755]], "atoms_x_y_z_A": "Ru 1.98 1.98 -7.82; O 0.00 1.98 -7.82; O 1.98 0.00 -7.82; O 1.98 1.98 -5.91; Sr 0.00 0.00 -5.88; O 0.00 1.98 -3.99; O 1.98 0.00 -3.99; Ru 1.98 1.98 -3.94; O 1.98 1.98 -2.03; Sr 0.00 0.00 -1.92; O 1.98 0.00 -0.14; O 0.00 1.98 -0.14; Ti 1.98 1.98 0.00; O 1.98 1.98 1.85; Ba 0.00 0.00 1.99; O 1.98 0.00 3.93; O 0.00 1.98 3.93; Ti 1.98 1.98 4.07; O 1.98 1.98 5.91; Ba 0.00 0.00 6.04; O 1.98 0.00 7.99; O 0.00 1.98 7.99; Ti 1.98 1.98 8.14; O 1.98 1.98 9.97; Ba 0.00 0.00 10.10; O 1.98 0.00 12.06; O 0.00 1.98 12.06; Ti 1.98 1.98 12.20; O 1.98 1.98 14.04; Ba 0.00 0.00 14.17; O 1.98 0.00 16.12; O 0.00 1.98 16.12; Ti 1.98 1.98 16.27; O 1.98 1.98 18.10; Ba 0.00 0.00 18.23; O 1.98 0.00 20.19; O 0.00 1.98 20.19; Ti 1.98 1.98 20.34; O 1.98 1.98 22.17; Ba 0.00 0.00 22.30; O 1.98 0.00 24.26; O 0.00 1.98 24.26; Ti 1.98 1.98 24.40; O 1.98 1.98 26.24; Ba 0.00 0.00 26.36; O 1.98 0.00 28.31; O 0.00 1.98 28.31; Ti 1.98 1.98 28.46; O 1.98 1.98 30.31; Ba 0.00 0.00 30.42; Al 1.98 1.98 32.27; O 1.98 0.00 32.33; O 0.00 1.98 32.33; Sr 0.00 0.00 33.99; O 1.98 1.98 34.19; Ru 1.98 1.98 36.06; O 0.00 1.98 36.14; O 1.98 0.00 36.14; Sr 0.00 0.00 37.97; O 1.98 1.98 38.02"}}, "notes_on_the_results": {"doubts": ["With the film polarised upwards, spin moves r²SCAN+rVV10's barriers by up to 0.206 eV (9.3% of its gap), and the voltage across the film from 0.039 to 0.399 V (by 918%).", "With the film polarised downwards, it didn't keep its starting state throughout. Its polarisation reversed.", "With the film polarised downwards, spin moves r²SCAN+rVV10's barriers by up to 0.202 eV (9.1% of its gap), and the voltage across the film from 0.003 to 0.357 V.", "In the capacitor that it's compared with, in PBEsol, LDA and RPBE a band edge at a face is within 0.3 eV of the Fermi level or past it, which may pin those methods there."]}, "run_times": ["r²SCAN+rVV10 relaxation of the film's bulk crystal in VASP (5 atoms): 494 s on 32 vCPUs (AMD EPYC).", "r²SCAN+rVV10, PBEsol, LDA, RPBE, TASK band edges of the film's bulk crystal in VASP (5 atoms): 51 s on 32 vCPUs (AMD EPYC).", "HSE06 band edges of the film's bulk crystal in VASP (5 atoms): 881 s on 32 vCPUs (AMD EPYC).", "r²SCAN+rVV10 Berry phases and PBEsol optical permittivity of the film's bulk crystal in VASP (5 atoms): 1,003 s on 32 vCPUs (AMD EPYC).", "r²SCAN+rVV10 relaxation of an electrode's bulk crystal in VASP (5 atoms): 482 s on 16 vCPUs (AMD EPYC).", "search for an interface's structure with the learned potential PET-MAD, 4 runs (35 atoms): 36 to 37 s each on 8 vCPUs (AMD EPYC).", "first relaxation of a capacitor with the learned potential PET-MAD, 3 runs (60 atoms): 15 to 21 s each on 8 vCPUs (AMD EPYC, Intel Xeon).", "r²SCAN+rVV10 relaxation of a capacitor in VASP, with steps from PET-MAD, 4 runs (60 atoms): 1,025 to 3,067 s each on 32 vCPUs (AMD EPYC, Intel Xeon).", "r²SCAN+rVV10 single point of a capacitor in VASP, with Bader charges by critic2, 3 runs (60 atoms): 400 to 435 s each on 32 vCPUs (AMD EPYC, Intel Xeon).", "PBEsol, LDA, RPBE single points of a capacitor in VASP, 3 runs (60 atoms): 330 to 371 s each on 32 vCPUs (AMD EPYC).", "PBEsol single point of a capacitor in VASP, 3 runs (60 atoms): 280 to 469 s each on 32 vCPUs (AMD EPYC, Intel Xeon).", "r²SCAN+rVV10 single point of a capacitor with spin in VASP, 3 runs (60 atoms): 969 to 1,134 s each on 32 vCPUs (AMD EPYC).", "TASK single point of a capacitor in VASP, 3 runs (60 atoms): 254 to 542 s each on 32 vCPUs (AMD EPYC).", "r²SCAN+rVV10 band edges and Berry phase of a crystal that repeats the film's middle in VASP, 3 runs (5 atoms): 84 to 178 s each on 32 vCPUs (AMD EPYC)."]}